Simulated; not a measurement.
{"formula": "ZnVO3F", "space_group": "P2_1/m", "property": "orbital make-up of the electronic states", "method": {"name": "r²SCAN, with Löwdin's projections of the states", "program": "our DFT code", "known_error": "In our tests on 61 crystals, our DFT code and VASP agreed within 0.05 eV on a centre and 1 point on a share nine times in ten, but another choice of orbitals often changes a share by 10 to 60% of itself, and typically moves a centre by 0.1 eV, or by 0.3 for an early metal's d and 0.7 for a metal's p."}, "notes": ["Our DFT code projects the states on free atoms' orbitals, made orthogonal by Löwdin's method, and our own script averages over energy, so counts and shares are approximate.", "A shell's centre is the mean energy of the middle 80% of its filled states, over all its element's atoms, and its marks are the means around their 10% and 90% points. Its count includes its share of the bonds, so a formally empty shell has one too.", "What a shell has below the lowest energy that is counted, as in the 2s bands of N, O and F, is left out, so its count can be short.", "In our tests against measurement (in arXiv:1505.05245 and arXiv:2007.11150), r²SCAN put the d states of Zn and Cd 1.6 to 3.2 eV too high.", "Energies are from the valence-band top, and states are counted down to −12 eV, or −17 for Zn 3d. A shell may have gaps between its marks, so its centre is a mean and needn't be a level. Weight in a distant band can pull a mark far out, and the centre too.", "The shares of the highest filled and the lowest empty state are means over any states that are degenerate with them. Those within 0.3 eV can differ, since a flatter band nearby can outweigh that state.", "The rest of the states lies in shells that aren't named, such as most elements' outer s, or in no orbital, as between the atoms. Most metals' empty p shells aren't projected on, so their neighbours' counts and shares take in part of that weight.", "The remaining notes are on the crystal's structure and ground state.", "In our tests on thirteen oxides of pentavalent V, the gap in r²SCAN was from 13% narrower than the measured one to 30% wider, and more often wider."], "structure": {"cell": {"a": 6.295, "b": 3.408, "c": 6.534, "beta": 111.3}, "sites": [["Zn", "2e", 0.1566, 0.25, 0.2056], ["V", "2e", 0.3214, 0.25, 0.7804], ["O", "2e", 0.0958, 0.25, 0.8798], ["O", "2e", 0.1893, 0.25, 0.5165], ["O", "2e", 0.5835, 0.25, 0.147], ["F", "2e", 0.6437, 0.25, 0.7385]], "relaxed_in": "r²SCAN", "starting_structure": "a calculated one from the Open Quantum Materials Database"}, "values": {"filled_shells": {"Zn 3d": {"electrons_per_atom": 9.9, "centre_eV": -3.94, "lower_mark_eV": -5.1, "upper_mark_eV": -1.9}, "V 3d": {"electrons_per_atom": 2.9, "centre_eV": -3.32, "lower_mark_eV": -5.2, "upper_mark_eV": -1.3}, "O 2p": {"electrons_per_atom": 4.8, "centre_eV": -2.43, "lower_mark_eV": -5.0, "upper_mark_eV": -0.4}, "F 2p": {"electrons_per_atom": 5.7, "centre_eV": -3.13, "lower_mark_eV": -5.2, "upper_mark_eV": -1.2}}, "shares_within_0.3_eV_of_the_valence_band_top_percent": {"O 2p": 76, "Zn 3d": 12, "F 2p": 8, "V 3d": 2, "the rest": 2}, "shares_within_0.3_eV_of_the_conduction_band_bottom_percent": {"V 3d": 75, "O 2p": 19, "F 2p": 1, "the rest": 4}, "shares_of_the_highest_filled_state_percent": {"O 2p": 69, "F 2p": 15, "Zn 3d": 14, "V 3d": 2, "the rest": 1}, "shares_of_the_lowest_empty_state_percent": {"V 3d": 77, "O 2p": 21, "the rest": 2}}, "ground_state": {"method": "r²SCAN", "program": "our DFT code", "energy_above_hull_meV_per_atom": 15, "magnetic_order": "none"}, "notes_on_the_results": {"notes": ["The remaining notes are on the crystal's structure and ground state.", "The crystal's relaxation began in space group P-1 with 12 atoms in the primitive cell, and ended within 0.03 Å of the higher symmetry of space group P2_1/m."]}, "run_times": {"this_property": ["Our DFT code, r²SCAN single point with density of states (12 atoms, 160 k-points, 1,440-point k-mesh for the density of states): 28 s on 16 vCPUs (AMD EPYC)."]}}